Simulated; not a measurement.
{"formula": "Ba3P6O6N8", "space_group": "P-3", "property": "point defect", "of": {"defect": "Mn on Ba's site", "site": ["Ba", "2d", "1/3", "2/3", 0.1146]}, "method": {"name": "r²SCAN supercell at one k-point, searched from several starting structures in PBEsol, relaxed in VASP, given its energies by single points in our DFT code, corrected for its size, and set against HSE06's band edges", "program": "VASP 6.6.1 for the supercells' structures, with our DFT code for their energies, our DFT code for the band edges and the permittivity, and pydefect 0.10.1 for the correction", "known_error": "Twenty-nine levels of Ti to Cu, nearly all in tetrahedral semiconductors, were 0.2 eV from measured ones on average, but both in gaps of over 3.5 eV were 0.8 too high; formation energies were 0.5 eV off for Schottky and Frenkel pairs, nearly all in halides, and a like calculation of neutral oxygen vacancies was 0.8 eV off. All those tests but the oxygen vacancies' had VASP's energies for the supercells, and not our DFT code's. The cells weren't relaxed again in our DFT code, which would usually change the energies only slightly. A capture's relaxation and emission peak are more sensitive to that."}, "notes": ["The remaining notes are on the crystal's structure and ground state.", "The gap in r²SCAN is typically 20 to 30% too narrow, by our tests."], "caution": "Some of these results are doubtful; see the notes after them.", "structure": {"cell": {"a": 7.419, "c": 6.333}, "sites": [["Ba", "1a", 0, 0, 0], ["Ba", "2d", "1/3", "2/3", 0.1146], ["P", "6g", 0.1763, 0.4002, 0.6027], ["O", "6g", 0.0772, 0.3679, 0.8211], ["N", "2d", "1/3", "2/3", 0.5724], ["N", "6g", 0.0229, 0.3283, 0.4019]], "relaxed_in": "r²SCAN", "starting_structure": "a measured one from the Crystallography Open Database"}, "values": {"host_band_gap_eV": 6.03, "stable_charges": [0, -1, -3], "further_charges_may_be_stable": true, "transition_levels": [{"charges": "0/-1", "above_valence_band_eV": 4.28, "below_conduction_band_eV": 1.75}, {"charges": "-1/-3", "above_valence_band_eV": 5.33, "below_conduction_band_eV": 0.7}], "formation_energy_with_fermi_level_at_valence_band_top_eV": {"0": 3.48, "-1": 7.76, "-2": 13.13, "-3": 18.42}, "formation_energy_with_fermi_level_in_mid_gap_eV": 3.48, "growth_for_these_energies": {"chemical_potentials_from_elements_at_0_K_eV": {"Mn": -1.58, "Ba": -3.38}, "in_equilibrium_with": ["solid Ba₃P₁₄ from the Materials Project", "solid BaP₁₀ from the Materials Project", "solid MnP₄ from the Materials Project", "solid Ba₃(PO₄)₂ from the Materials Project"]}, "unpaired_electrons": {"0": 5, "-1": 4, "-3": 0}, "capture_of_a_carrier": {"charge_before": -1, "captures": "hole", "zero_phonon_line_eV": 4.28, "relaxation_energy_eV": 0.9, "mean_phonon_energy_meV": null, "huang_rhys_factor": null, "classical_barrier_to_nonradiative_capture_eV": null, "emission_peak_if_radiative_eV": 3.38, "emission_width_at_300_K_eV": 0.61}}, "ground_state": {"method": "r²SCAN", "program": "our DFT code", "energy_above_hull_meV_per_atom": 0, "magnetic_order": "none"}, "notes_on_the_results": {"notes": ["Charges from +3 to −3 were calculated, in a supercell of 69 atoms whose images lie 9.8 Å apart. There, at one mean-value k-point, away from Γ, VASP relaxed 47 defect structures with PBEsol, and then, with r²SCAN, the best at each charge that the defect held. A relaxation stops, often at its first step in the second functional, once it is predicted to gain under 4 meV more in the first or 8 meV in the second, and that gain is counted. One that runs out of steps may have up to 50 meV left. The size correction (after Kumagai and Oba) uses a static permittivity of 9.9 to 11.0 by axis. Of two sites it is on the one that is lowest in PBEsol at a charge of +3. Its other charges were started only there, and on another site its levels may differ.", "Aligned by the mean electrostatic potential, HSE06's valence-band top lies 0.64 eV below r²SCAN's, and its conduction-band bottom 0.28 eV above r²SCAN's, whose gap is 5.11 eV with the supercell's settings. Unless it is said below, a deep level stays put while those edges move, so its depth changes by that edge's shift.", "The formation energies and levels are from single points in our DFT code with r²SCAN, at the same k-point, on the structures that VASP relaxed: the perfect cell's and the defect's at charges of +3, 0, −1, −2 and −3. The elements' energies are our DFT code's too, as the chemical potentials are. The structures, the spins, the orbitals that decide which states count and the relaxation that follows a capture are VASP's. So are r²SCAN's own gap and band edges above, and the energy by which the perfect crystal traps a carrier, which therefore compares only roughly with the energies here. Any other structure's energy is VASP's, plus the two codes' difference at the nearest of those charges.", "The level (−1/−3) takes more than one electron at once, but there the charge −2 lies 0.04 eV higher, so near that a negative U isn't shown.", "At a charge of 0, with five unpaired electrons and 97% of the atoms' spin on one Mn, it has 3 O at 2.05 to 2.57 Å and 2 N at 2.10 to 2.79 Å, where Ba had 6 O at 2.79 to 2.95 Å and 5 N at 2.90 to 3.43 Å (of which 3 O are now 3.43 to 4.19 Å away and 3 N are now 3.48 to 3.78 Å away), and lies 1.1 Å off the site. At a charge of −1, with four unpaired electrons and 97% of the atoms' spin on one Mn, it has 3 O at 2.02 to 2.96 Å and 1 N at 2.09 Å, where Ba had 6 O at 2.79 to 2.95 Å and 5 N at 2.90 to 3.43 Å (of which 3 O are now 3.52 to 4.49 Å away and 4 N are now 3.12 to 4.06 Å away), and lies 1.5 Å off the site. At a charge of −3, it has 3 N at 1.99 to 2.22 Å, 2 P at 2.07 to 2.17 Å and 1 O at 2.10 Å, where Ba had 6 O at 2.79 to 2.95 Å and 5 N at 2.90 to 3.43 Å (of which 5 O are now 3.80 to 4.53 Å away and 2 N are now 4.13 to 5.10 Å away), and lies 2.0 Å off the site, and one N atom has moved 0.9 Å away from the defect's site.", "By these energies the crystal can't form from N₂ and O₂ at 1000 K and 1 bar (−1.03 eV for N and −1.10 eV for O), so the growth that needs the least of those gases is taken, whether or not it is the best.", "At a charge of −1 the defect can capture a hole from the valence-band top, which frees 4.28 eV. The atoms then move, and give 0.90 eV to phonons, so the emission peaks at 3.38 eV. Of that relaxation, 0.36 eV is the correction for the cell's size, mostly for the ions' polarisation beyond it. The motion and its forces are only those within the cell. By the forces that set off that motion, the phonons' mean energy is 61 meV, and so the Huang–Rhys factor is 15. That makes the band 0.55 eV wide at half its height in the cold, and 0.61 eV at 300 K. The two states' parabolas cross 3.2 eV up, which is the classical barrier to capture without light. Any error in HSE06's gap passes into these energies. The atoms' path between the two charges isn't known, so the phonons' energy, the Huang–Rhys factor and the barrier can't be trusted. This isn't the light of a transition within Mn's own d or f shells, which wasn't calculated. The hole is taken from its band's edge, though by this method it first traps itself in this crystal, by 0.23 eV, which would lower the zero-phonon line by as much. In our tests in GaN, this method's emission peaks were 0.15 to 0.9 eV too low.", "At a charge of −3 at least one starting structure didn't settle, or rearranged the whole cell, and is left out. Where Mn has a partly filled d or f shell, its levels are less sure, since r²SCAN misplaces such a shell.", "With the Fermi level at the valence-band top, the formation energy is 7.65 eV at a charge of +3. By these runs that charge is never stable, and in a larger cell the defect may not keep it.", "The size correction reaches 1.9 eV, so the energy at a charge of −3 is less sure. By this method, the last electron at a charge of −3 is bound hardly more deeply, if at all, than one that traps itself in the perfect crystal, which gains 1.42 eV with its self-interaction avoided. So it may belong or pass to the host, and that charge may not be stable. At a charge of −3 it has moved so far that it is really an interstitial beside a vacancy. Only the nearest neighbours are listed, so longer bonds may be left out. HSE06 often makes so wide a gap too narrow, by a few tenths of an eV or, in the widest, by over 2 eV, so levels may lie further from one edge or both than is given, and one just inside the true gap may be missed. The edges' error also passes into the formation energies of charged states, and of those with a shallow or localised carrier."]}, "run_times": {"this_property": ["Our DFT code, r²SCAN single point (23 atoms, 36 k-points): 11 s on 4 vCPUs (AMD EPYC).", "Our DFT code, HSE06 single point with band energies (23 atoms, 18 k-points, bands at 2 k-points): 61 s on 16 vCPUs (AMD EPYC).", "Our DFT code, r²SCAN single point with band energies (23 atoms, 80 k-points, bands at 4 k-points): 15 s on 4 vCPUs (AMD EPYC).", "Our DFT code, r²SCAN DFPT Γ-point phonons, permittivity and Born charges with their ground state (23 atoms, 36 k-points, further k-points of its own for the field's response): 33 s on 16 vCPUs (AMD EPYC).", "pydefect, finite-size charge corrections, 51 runs: 2 to 4 s each on 4 vCPUs, summing to 1.9 min.", "Our DFT code, r²SCAN single point, 6 runs (69 atoms, 1 k-point): from 31 s to 87 s (spin-polarised, charged cell) on 4 vCPUs (Intel Xeon), summing to 5.5 min.", "Its runs, timed or not, include those on the perfect crystal, and any on an element, but not those behind its hull of competing phases."]}}